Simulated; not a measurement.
{"formula": "Nb3VB7", "space_group": "Cmcm", "property": "Bader charges", "method": {"name": "r²SCAN, with Bader's analysis of the density", "program": "our DFT code", "known_error": "In our tests on over 100 crystals, our DFT code's and VASP's mean charges of an element differed by 0.01 e in the median, and by about 0.3 e at most, in perchlorates, where our DFT code's match a calculation with all the electrons."}, "notes": ["Sites are numbered by element in the order of the structure's list, and are given only where an element's atoms differ by 0.05 e or more.", "A Bader charge is not an oxidation state: in a salt it's usually smaller, and in an alloy it also counts how the atoms share the space.", "Our own script averages the atoms' charges, and gives any maximum of the density on a bond between two like atoms of a non-metal or metalloid to those atoms.", "Electrons between the atoms, as in an electride, count as an atom's unless the density has a maximum there."], "values": {"mean_charges_e": {"Nb": 1.38, "V": 1.13, "B": -0.75}, "charges_of_unlike_sites_e": {"Nb1": 1.33, "Nb2": 1.4, "B1": -0.95, "B2": -0.69, "B3": -0.71, "B4": -0.76}, "mean_basin_volumes_Å3": {"Nb": 12.1, "V": 7.9, "B": 8.3}}, "structure": {"cell": {"a": 3.164, "b": 14.446, "c": 8.976}, "sites": [["Nb", "4c", 0, 0.248, 0.25], ["Nb", "8f", 0, 0.1073, 0.5516], ["V", "4c", 0, 0.0468, 0.25], ["B", "4c", 0, 0.4337, 0.25], ["B", "8f", 0, 0.2719, 0.5331], ["B", "8f", 0, 0.3655, 0.6508], ["B", "8f", 0, 0.4855, 0.5915]], "relaxed_in": "r²SCAN", "starting_structure": "a calculated one from the Alexandria database"}, "ground_state": {"method": "r²SCAN", "program": "our DFT code", "energy_above_hull_meV_per_atom": 31, "magnetic_order": "none"}, "run_times": {"this_property": ["Our DFT code, r²SCAN single point with Bader charges (22 atoms, 540 k-points): 21 s on 16 vCPUs (Intel Xeon)."]}}